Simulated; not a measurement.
{"formula": "Cs2CeYSe4", "space_group": "P-3m1", "property": "magnetic ground state among collinear orders", "method": {"name": "r²SCAN+rVV10", "program": "dft", "known_error": "On compounds of Ce, Yb and the actinides in our tests, it told rightly whether a magnet has a net moment or is an antiferromagnet in 29 of 41, and gave moments to 30 of 43 that have no magnetic order. Its competing phases and elements may have used any of our builds. Put on one zero, their energies agreed within 0.13 meV per atom in nine of ten, but about one magnetic run in fifty ended in another state."}, "notes": ["The moments are spins alone, and a site's is that within a sphere whose radius is about 0.4 of its atom's shortest bond.", "r²SCAN leaves the 4f electron of trivalent Ce at the Fermi level, which can make an insulator a metal. A partly filled 4f shell has several states in r²SCAN, and a calculation can end in one that is up to 0.1 eV per atom above the lowest.", "Beside the open 4f shell of trivalent Ce, Eu or Yb, the gap in r²SCAN+rVV10 usually opens at the 4f levels, and was 4 to 8 times too narrow in our tests on five oxides.", "The moment on Ce is the spin alone, without the orbital moment, which opposes the spin and is usually larger."], "caution": "Some of these results are doubtful; see the notes after them.", "structure": {"cell": {"a": 4.305, "c": 16.622}, "sites": [["Cs", "2d", "1/3", "2/3", 0.2538], ["Ce", "1a", 0, 0, 0], ["Y", "1b", 0, 0, 0.5], ["Se", "2d", "1/3", "2/3", 0.5913], ["Se", "2d", "1/3", "2/3", 0.9013]], "relaxed_in": "r²SCAN+rVV10", "starting_structure": "a calculated one from the Open Quantum Materials Database"}, "values": {"magnetic_order": "ferromagnetic", "kind_of_order_is_decided_in_this_method": false, "net_moment_μB_per_formula_unit": 1.0, "magnetisation_T": 0.044, "site_moments_μB": {"Ce": 1.01}, "list_of_orders": [{"order": "spins opposed in 2/3 of the Ce–Ce pairs at 4.31 Å, 2/3 at 7.46 Å and none at 16.62 Å", "energy_meV_per_magnetic_atom": -138}, {"order": "spins opposed in 2/3 of the Ce–Ce pairs at 4.31 Å, 2/3 at 7.46 Å and all at 16.62 Å", "energy_meV_per_magnetic_atom": -137}, {"order": "spins opposed in 2/3 of the Ce–Ce pairs at 4.31 Å, 1/3 at 7.46 Å and all at 16.62 Å", "energy_meV_per_magnetic_atom": -0.1}, {"order": "spins opposed in none of the Ce–Ce pairs at 4.31 Å, none at 7.46 Å and all at 16.62 Å", "energy_meV_per_magnetic_atom": 0.0}, {"order": "parallel spins", "energy_meV_per_magnetic_atom": 0}]}, "ground_state": {"method": "r²SCAN+rVV10", "program": "dft", "energy_above_hull_meV_per_atom": 5}, "notes_on_the_results": {"notes": ["By their coarse meshes of k-points, the list's energies can be several meV off.", "The magnetic order is undecided, since the states that were compared may fill their orbitals differently. The values are for the one that ends lowest.", "This is the lowest state found from six collinear starts. The list's distances and energies, per Ce, are from rougher runs with fewer k-points, on the structure relaxed from parallel spins. With the two compared states relaxed and with the full k-points, the best other state lies 67 meV per Ce higher. The list leaves out the state without moments, which lies at +416.", "The rougher runs and the final ones disagree by far more than their k-points explain, so they probably reached different fillings of the orbitals. So the differences from parallel spins in the list aren't couplings of the spins, and the order is in doubt."]}}